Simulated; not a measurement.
{"series": "Selective deposition: a layer of each inhibitor on methylated amorphous SiO₂ (a model of SiOCH), with 2.8 Si–CH₃ and 1.4 OH per nm²", "what_changes": "the inhibitor", "about": "These values are gathered from the members' own records, and the series may have further members that aren't given here. A pair of members is compared in the methods that have both. The methods disagree on it if two put it in opposite orders, each by more than any stated margin, and it's otherwise too close to tell if one is within that margin. Signs are counted likewise. A percentage is null where the mean size is within the margin. Agreement between methods doesn't show that they're right.", "quantities": [{"quantity": "the energy of adding the first molecule, in eV", "methods_and_checks": ["Plane-wave PAW DFT on slabs in the DFT code, with no zero-point terms. Learned potentials proposed the packings, r²SCAN+rVV10 relaxed them, and any other method is a single point on those. Each energy is that of its own equation, and the full layer is by our own criterion. A lower packing may exist. This method's transition states missed our check against measurements: r²SCAN+rVV10 put 18 of 19, mostly of small molecules on silicon and metals, lower against the gas than experiments do, and was off by 0.38 eV on average (76% of their mean size, or 3.7 decades in a rate at 250 °C), and rev-vdW-DF2 by 0.30 eV (59%). A second check judged r²SCAN+rVV10's mean errors by pass marks that we fixed beforehand. Its measurements are mostly of small molecules, and its desorptions mostly of weakly bound ones, near 200 K. The 55 free-energy barriers to desorption from metals were 22% off, mostly too high, which passes, but is no better than guessing one value for all (rev-vdW-DF2 was 30% off, mostly too low, and misses). Without Au and Ag r²SCAN+rVV10's error is 32%, which would miss. The 31 on bare oxides and graphite were 18% off, which passes (rev-vdW-DF2 was 29% off, and misses). The 20 prefactors of desorption were 1.5 decades off, mostly too high, which only just passes, but is no better than guessing one value for all. The 16 free-energy barriers to a first reaction on metals were 26% off, mostly too low, which misses (rev-vdW-DF2 was 26% off, mostly too low, and misses). The 14 free-energy barriers to a layer's decomposition on metals were 51% off, mostly too high, which misses, and is no better than guessing one value for all (rev-vdW-DF2 was 50% off, and misses). The worst was four times too high, in a perfect layer that left its fragments no free site, and 3 more layers gave no value. The 10 chances that a precursor reacts at a collision were 4.2 decades off, too high in 8, which misses, and is no better than guessing one value for all (rev-vdW-DF2 was 4.0 decades off, too high in 8, and misses). About half of those references are our estimates from the dose that saturates a face, whereas the calculation is for its best site. The 12 chances that H₂ or CH₄ reacts at a collision with a metal were 1.6 decades off, too high in 12, which passes (rev-vdW-DF2 was 1.0 decades off, too high in 10, and passes). The 43 full layers' densities were 27% off, which misses. On metals the outcome was right for 42 of 43 molecules that react on heating, and 18 of 27 that leave whole, which misses. Another 5 of its slowest cases hadn't ended. No rate was checked for a precursor of Mo, Ru or Hf, on a native oxide, or for any precursor on a layer. These are calculated steps on ideal slabs, and no forecast of whether or where a film grows, even where the methods agree. A rule that we built on such steps called 22 of 50 published cases of selective deposition rightly (44%), where always saying “no selectivity” gets 25."], "members": [{"member": "APTES [(3-aminopropyl)triethoxysilane]", "note": "APTES + H* → SiC₇H₁₈NO₂* + C₂H₆O, up to 0.7 per nm². Its own record lists a doubt.", "r²SCAN+rVV10": -0.94, "rev-vdW-DF2": -0.88, "optB88-vdW": -1.16, "HSE06-D3(BJ)": -1.1, "ωB97M-V": -1.01}, {"member": "AcOH [acetic acid]", "note": "AcOH + OH* → C₂H₃O₂* + H₂O, up to 0.7 per nm². Its own record lists a doubt.", "r²SCAN+rVV10": 0.01, "rev-vdW-DF2": 0.06, "optB88-vdW": -0.03, "HSE06-D3(BJ)": 0.01, "ωB97M-V": -0.04}, {"member": "BuNH₂ [butylamine]", "note": "BuNH₂ + OH* → C₄H₁₀N* + H₂O, up to 0.7 per nm². Its own record lists a doubt.", "r²SCAN+rVV10": 0.1, "rev-vdW-DF2": 0.07, "optB88-vdW": -0.1, "HSE06-D3(BJ)": -0.03, "ωB97M-V": -0.01}, {"member": "BuPO₃H₂ [butylphosphonic acid]", "note": "BuPO₃H₂ + OH* → PC₄H₁₀O₃* + H₂O, up to 0.7 per nm². Its own record lists a doubt.", "r²SCAN+rVV10": -0.58, "rev-vdW-DF2": -0.48, "optB88-vdW": -0.73, "HSE06-D3(BJ)": -0.67, "ωB97M-V": -0.69}, {"member": "CF₃COOH [trifluoroacetic acid]", "note": "CF₃COOH + OH* → C₂O₂F₃* + H₂O, up to 0.7 per nm². Its own record lists a doubt.", "r²SCAN+rVV10": -0.03, "rev-vdW-DF2": 0.03, "optB88-vdW": -0.07, "HSE06-D3(BJ)": -0.01, "ωB97M-V": -0.07}, {"member": "FC₆H₄NH₂ [4-fluoroaniline]", "note": "FC₆H₄NH₂ → C₆H₅NF* + H*, up to 3.4 per nm². Each opens a bond of the face's. Its own record lists a doubt.", "r²SCAN+rVV10": -0.93, "rev-vdW-DF2": -0.86, "optB88-vdW": -1.02, "HSE06-D3(BJ)": -1.02, "ωB97M-V": -0.95}, {"member": "HCOOH [formic acid]", "note": "HCOOH + OH* → CHO₂* + H₂O, up to 1.4 per nm². Its own record lists a doubt.", "r²SCAN+rVV10": 0.07, "rev-vdW-DF2": 0.12, "optB88-vdW": 0.05, "HSE06-D3(BJ)": 0.08, "ωB97M-V": 0.03}, {"member": "Hacac [acetylacetone (enol)]", "note": "Hacac + OH* → C₅H₇O₂* + H₂O, up to 0.7 per nm². Its own record lists a doubt.", "r²SCAN+rVV10": 0.0, "rev-vdW-DF2": 0.04, "optB88-vdW": -0.14, "HSE06-D3(BJ)": -0.03, "ωB97M-V": -0.12}, {"member": "Hhfac [hexafluoroacetylacetone (enol)]", "note": "Hhfac + OH* → C₅HO₂F₆* + H₂O, up to 0.7 per nm². Its own record lists a doubt.", "r²SCAN+rVV10": 0.1, "rev-vdW-DF2": 0.21, "optB88-vdW": -0.06, "HSE06-D3(BJ)": 0.13, "ωB97M-V": -0.07}, {"member": "IMe [1,3-dimethylimidazol-2-ylidene]", "note": "IMe + H* → C₅H₉N₂*, up to 0.7 per nm². Its own record lists a doubt.", "r²SCAN+rVV10": -1.6, "rev-vdW-DF2": -1.65, "optB88-vdW": -1.96, "HSE06-D3(BJ)": -1.59, "ωB97M-V": -1.65}, {"member": "IiPr [1,3-diisopropylimidazol-2-ylidene]", "note": "IiPr + H* → C₉H₁₇N₂*, up to 0.7 per nm². Its own record lists a doubt.", "r²SCAN+rVV10": -1.56, "rev-vdW-DF2": -1.56, "optB88-vdW": -1.92, "HSE06-D3(BJ)": -1.64, "ωB97M-V": -1.56}, {"member": "MeSO₃H [methanesulfonic acid]", "note": "MeSO₃H + OH* → CH₃SO₃* + H₂O, up to 0.7 per nm². Its own record lists a doubt.", "r²SCAN+rVV10": -0.25, "rev-vdW-DF2": -0.2, "optB88-vdW": -0.32, "HSE06-D3(BJ)": -0.31, "ωB97M-V": -0.31}, {"member": "OctPO₃H₂ [octylphosphonic acid]", "note": "OctPO₃H₂ + OH* → PC₈H₁₈O₃* + H₂O, up to 0.7 per nm². Its own record lists a doubt.", "r²SCAN+rVV10": -0.68, "rev-vdW-DF2": -0.6, "optB88-vdW": -0.91, "HSE06-D3(BJ)": -0.81, "ωB97M-V": -0.79}, {"member": "PhCOOH [benzoic acid]", "note": "PhCOOH + OH* → C₇H₅O₂* + H₂O, up to 0.7 per nm². Its own record lists a doubt.", "r²SCAN+rVV10": -0.11, "rev-vdW-DF2": -0.04, "optB88-vdW": -0.2, "HSE06-D3(BJ)": -0.14, "ωB97M-V": -0.17}, {"member": "PhPO₃H₂ [phenylphosphonic acid]", "note": "PhPO₃H₂ + OH* → PC₆H₆O₃* + H₂O, up to 0.7 per nm². Its own record lists a doubt.", "r²SCAN+rVV10": -0.48, "rev-vdW-DF2": -0.44, "optB88-vdW": -0.62, "HSE06-D3(BJ)": -0.62, "ωB97M-V": -0.56}, {"member": "Si(nBu)(OH)₃ [butyltrihydroxysilane]", "note": "Si(nBu)(OH)₃ → SiC₄H₁₁O₃* + H*, up to 2.8 per nm². Each opens a bond of the face's.", "r²SCAN+rVV10": -1.63, "rev-vdW-DF2": -1.54, "optB88-vdW": -1.84, "HSE06-D3(BJ)": -1.67, "ωB97M-V": -1.65}, {"member": "Si(nPr)(OMe)₃ [trimethoxy(propyl)silane]", "note": "Si(nPr)(OMe)₃ + H* → SiC₅H₁₃O₂* + CH₄O, up to 0.7 per nm². Its own record lists a doubt.", "r²SCAN+rVV10": -0.73, "rev-vdW-DF2": -0.69, "optB88-vdW": -0.93, "HSE06-D3(BJ)": -0.88, "ωB97M-V": -0.81}, {"member": "Si(nPr)Cl₃ [trichloro(propyl)silane]", "note": "Si(nPr)Cl₃ + H* → SiC₃H₇Cl₂* + HCl, up to 0.7 per nm². Its own record lists a doubt.", "r²SCAN+rVV10": -0.67, "rev-vdW-DF2": -0.62, "optB88-vdW": -0.88, "HSE06-D3(BJ)": -0.8, "ωB97M-V": -0.78}, {"member": "SiMe(NMe₂)₃ [tris(dimethylamino)(methyl)silane]", "note": "SiMe(NMe₂)₃ + H* → SiC₅H₁₅N₂* + C₂H₇N, up to 0.7 per nm². Its own record lists a doubt.", "r²SCAN+rVV10": -1.19, "rev-vdW-DF2": -1.09, "optB88-vdW": -1.34, "HSE06-D3(BJ)": -1.29, "ωB97M-V": -1.24}, {"member": "SiMe₂(C₂H₄CF₃)(NMe₂) [(dimethylamino)dimethyl(3,3,3-trifluoropropyl)silane]", "note": "SiMe₂(C₂H₄CF₃)(NMe₂) + H* → SiC₅H₁₀F₃* + C₂H₇N, up to 0.7 per nm². Its own record lists a doubt.", "r²SCAN+rVV10": -1.22, "rev-vdW-DF2": -1.11, "optB88-vdW": -1.39, "HSE06-D3(BJ)": -1.27, "ωB97M-V": -1.26}, {"member": "SiMe₂(NMe₂)₂ [bis(dimethylamino)dimethylsilane]", "note": "SiMe₂(NMe₂)₂ + H* → SiC₄H₁₂N* + C₂H₇N, up to 0.7 per nm². Its own record lists a doubt.", "r²SCAN+rVV10": -1.12, "rev-vdW-DF2": -1.04, "optB88-vdW": -1.25, "HSE06-D3(BJ)": -1.21, "ωB97M-V": -1.17}, {"member": "SiMe₂(nBu)(NMe₂) [butyl(dimethylamino)dimethylsilane]", "note": "SiMe₂(nBu)(NMe₂) + H* → SiC₆H₁₅* + C₂H₇N, up to 0.7 per nm². Its own record lists a doubt.", "r²SCAN+rVV10": -1.28, "rev-vdW-DF2": -1.19, "optB88-vdW": -1.47, "HSE06-D3(BJ)": -1.42, "ωB97M-V": -1.35}, {"member": "SiMe₂(nOct)(NMe₂) [(dimethylamino)dimethyl(octyl)silane]", "note": "SiMe₂(nOct)(NMe₂) + H* → SiC₁₀H₂₃* + C₂H₇N, up to 0.7 per nm². Its own record lists a doubt.", "r²SCAN+rVV10": -1.43, "rev-vdW-DF2": -1.33, "optB88-vdW": -1.74, "HSE06-D3(BJ)": -1.6, "ωB97M-V": -1.56}, {"member": "SiMe₂(tBu)(NMe₂) [(tert-butyl)(dimethylamino)dimethylsilane]", "note": "SiMe₂(tBu)(NMe₂) + H* → SiC₆H₁₅* + C₂H₇N, up to 0.7 per nm². Its own record lists a doubt.", "r²SCAN+rVV10": -1.1, "rev-vdW-DF2": -1.02, "optB88-vdW": -1.21, "HSE06-D3(BJ)": -1.2, "ωB97M-V": -1.14}, {"member": "SiMe₂Cl₂ [dichlorodimethylsilane]", "note": "SiMe₂Cl₂ + H* → SiC₂H₆Cl* + HCl, up to 0.7 per nm². Its own record lists a doubt.", "r²SCAN+rVV10": -0.42, "rev-vdW-DF2": -0.4, "optB88-vdW": -0.53, "HSE06-D3(BJ)": -0.5, "ωB97M-V": -0.48}, {"member": "SiMe₃(NEt₂) [(diethylamino)trimethylsilane]", "note": "SiMe₃(NEt₂) + H* → SiC₃H₉* + C₄H₁₁N, up to 0.7 per nm². Its own record lists a doubt.", "r²SCAN+rVV10": -1.06, "rev-vdW-DF2": -1.0, "optB88-vdW": -1.11, "HSE06-D3(BJ)": -1.13, "ωB97M-V": -1.06}, {"member": "SiMe₃(NHSiMe₃) [hexamethyldisilazane]", "note": "SiMe₃(NHSiMe₃) + H* → SiC₃H₉* + SiC₃H₁₁N, up to 0.7 per nm². Its own record lists a doubt.", "r²SCAN+rVV10": -0.82, "rev-vdW-DF2": -0.8, "optB88-vdW": -0.92, "HSE06-D3(BJ)": -0.89, "ωB97M-V": -0.84}, {"member": "SiMe₃(NMe₂) [(dimethylamino)trimethylsilane]", "note": "SiMe₃(NMe₂) + H* → SiC₃H₉* + C₂H₇N, up to 0.7 per nm². Its own record lists a doubt.", "r²SCAN+rVV10": -1.0, "rev-vdW-DF2": -0.94, "optB88-vdW": -1.09, "HSE06-D3(BJ)": -1.1, "ωB97M-V": -1.03}, {"member": "SiMe₃(OMe) [methoxytrimethylsilane]", "note": "SiMe₃(OMe) + H* → SiC₃H₉* + CH₄O, up to 0.7 per nm². Its own record lists a doubt.", "r²SCAN+rVV10": -0.44, "rev-vdW-DF2": -0.43, "optB88-vdW": -0.56, "HSE06-D3(BJ)": -0.59, "ωB97M-V": -0.49}, {"member": "SiMe₃Cl [chlorotrimethylsilane]", "note": "SiMe₃Cl + H* → SiC₃H₉* + HCl, up to 0.7 per nm². Its own record lists a doubt.", "r²SCAN+rVV10": -0.29, "rev-vdW-DF2": -0.29, "optB88-vdW": -0.44, "HSE06-D3(BJ)": -0.38, "ωB97M-V": -0.35}, {"member": "SiPh(OMe)₃ [trimethoxy(phenyl)silane]", "note": "SiPh(OMe)₃ + H* → SiC₈H₁₁O₂* + CH₄O, up to 0.7 per nm². Its own record lists a doubt.", "r²SCAN+rVV10": -0.73, "rev-vdW-DF2": -0.67, "optB88-vdW": -0.93, "HSE06-D3(BJ)": -0.92, "ωB97M-V": -0.82}, {"member": "aniline", "note": "aniline → C₆H₆N* + H*, up to 4.1 per nm². Each opens a bond of the face's. Its own record lists a doubt.", "r²SCAN+rVV10": -0.95, "rev-vdW-DF2": -0.88, "optB88-vdW": -1.04, "HSE06-D3(BJ)": -1.04, "ωB97M-V": -0.97}, {"member": "benzotriazole", "note": "benzotriazole + OH* → C₆H₄N₃* + H₂O, up to 0.7 per nm². Its own record lists a doubt.", "r²SCAN+rVV10": 0.33, "rev-vdW-DF2": 0.31, "optB88-vdW": 0.18, "HSE06-D3(BJ)": 0.25, "ωB97M-V": 0.31}, {"member": "iPrOH [isopropanol]", "note": "iPrOH + OH* → C₃H₇O* + H₂O, up to 0.7 per nm². Its own record lists a doubt.", "r²SCAN+rVV10": -0.27, "rev-vdW-DF2": -0.27, "optB88-vdW": -0.39, "HSE06-D3(BJ)": -0.32, "ωB97M-V": -0.33}, {"member": "nPrCOOH [butanoic acid]", "note": "nPrCOOH + OH* → C₄H₇O₂* + H₂O, up to 0.7 per nm². Its own record lists a doubt.", "r²SCAN+rVV10": -0.14, "rev-vdW-DF2": -0.1, "optB88-vdW": -0.27, "HSE06-D3(BJ)": -0.17, "ωB97M-V": -0.21}, {"member": "phenol", "note": "phenol → C₆H₅O* + H*, up to 3.4 per nm². Each opens a bond of the face's. Its own record lists a doubt.", "r²SCAN+rVV10": -1.46, "rev-vdW-DF2": -1.36, "optB88-vdW": -1.57, "HSE06-D3(BJ)": -1.5, "ωB97M-V": -1.49}, {"member": "tBuCOOH [pivalic acid]", "note": "tBuCOOH + OH* → C₅H₉O₂* + H₂O, up to 0.7 per nm². Its own record lists a doubt.", "r²SCAN+rVV10": -0.14, "rev-vdW-DF2": -0.08, "optB88-vdW": -0.24, "HSE06-D3(BJ)": -0.17, "ωB97M-V": -0.21}, {"member": "triazole [1,2,4-triazole]", "note": "triazole + OH* → C₂H₂N₃* + H₂O, up to 0.7 per nm². Its own record lists a doubt.", "r²SCAN+rVV10": 0.35, "rev-vdW-DF2": 0.34, "optB88-vdW": 0.26, "HSE06-D3(BJ)": 0.29, "ωB97M-V": 0.29}]}, {"quantity": "the mean energy of adding a molecule, up to the full layer, in eV", "methods_and_checks": ["Plane-wave PAW DFT on slabs in the DFT code, with no zero-point terms. Learned potentials proposed the packings, r²SCAN+rVV10 relaxed them, and any other method is a single point on those. Each energy is that of its own equation, and the full layer is by our own criterion. A lower packing may exist. This method's transition states missed our check against measurements: r²SCAN+rVV10 put 18 of 19, mostly of small molecules on silicon and metals, lower against the gas than experiments do, and was off by 0.38 eV on average (76% of their mean size, or 3.7 decades in a rate at 250 °C), and rev-vdW-DF2 by 0.30 eV (59%). A second check judged r²SCAN+rVV10's mean errors by pass marks that we fixed beforehand. Its measurements are mostly of small molecules, and its desorptions mostly of weakly bound ones, near 200 K. The 55 free-energy barriers to desorption from metals were 22% off, mostly too high, which passes, but is no better than guessing one value for all (rev-vdW-DF2 was 30% off, mostly too low, and misses). Without Au and Ag r²SCAN+rVV10's error is 32%, which would miss. The 31 on bare oxides and graphite were 18% off, which passes (rev-vdW-DF2 was 29% off, and misses). The 20 prefactors of desorption were 1.5 decades off, mostly too high, which only just passes, but is no better than guessing one value for all. The 16 free-energy barriers to a first reaction on metals were 26% off, mostly too low, which misses (rev-vdW-DF2 was 26% off, mostly too low, and misses). The 14 free-energy barriers to a layer's decomposition on metals were 51% off, mostly too high, which misses, and is no better than guessing one value for all (rev-vdW-DF2 was 50% off, and misses). The worst was four times too high, in a perfect layer that left its fragments no free site, and 3 more layers gave no value. The 10 chances that a precursor reacts at a collision were 4.2 decades off, too high in 8, which misses, and is no better than guessing one value for all (rev-vdW-DF2 was 4.0 decades off, too high in 8, and misses). About half of those references are our estimates from the dose that saturates a face, whereas the calculation is for its best site. The 12 chances that H₂ or CH₄ reacts at a collision with a metal were 1.6 decades off, too high in 12, which passes (rev-vdW-DF2 was 1.0 decades off, too high in 10, and passes). The 43 full layers' densities were 27% off, which misses. On metals the outcome was right for 42 of 43 molecules that react on heating, and 18 of 27 that leave whole, which misses. Another 5 of its slowest cases hadn't ended. No rate was checked for a precursor of Mo, Ru or Hf, on a native oxide, or for any precursor on a layer. These are calculated steps on ideal slabs, and no forecast of whether or where a film grows, even where the methods agree. A rule that we built on such steps called 22 of 50 published cases of selective deposition rightly (44%), where always saying “no selectivity” gets 25."], "members": [{"member": "APTES [(3-aminopropyl)triethoxysilane]", "note": "APTES + H* → SiC₇H₁₈NO₂* + C₂H₆O, up to 0.7 per nm². Its own record lists a doubt.", "r²SCAN+rVV10": -0.94, "rev-vdW-DF2": -0.88, "optB88-vdW": -1.16, "HSE06-D3(BJ)": -1.1, "ωB97M-V": -1.01}, {"member": "AcOH [acetic acid]", "note": "AcOH + OH* → C₂H₃O₂* + H₂O, up to 0.7 per nm². Its own record lists a doubt.", "r²SCAN+rVV10": 0.01, "rev-vdW-DF2": 0.06, "optB88-vdW": -0.03, "HSE06-D3(BJ)": 0.01, "ωB97M-V": -0.04}, {"member": "BuNH₂ [butylamine]", "note": "BuNH₂ + OH* → C₄H₁₀N* + H₂O, up to 0.7 per nm². Its own record lists a doubt.", "r²SCAN+rVV10": 0.1, "rev-vdW-DF2": 0.07, "optB88-vdW": -0.1, "HSE06-D3(BJ)": -0.03, "ωB97M-V": -0.01}, {"member": "BuPO₃H₂ [butylphosphonic acid]", "note": "BuPO₃H₂ + OH* → PC₄H₁₀O₃* + H₂O, up to 0.7 per nm². Its own record lists a doubt.", "r²SCAN+rVV10": -0.58, "rev-vdW-DF2": -0.48, "optB88-vdW": -0.73, "HSE06-D3(BJ)": -0.67, "ωB97M-V": -0.69}, {"member": "CF₃COOH [trifluoroacetic acid]", "note": "CF₃COOH + OH* → C₂O₂F₃* + H₂O, up to 0.7 per nm². Its own record lists a doubt.", "r²SCAN+rVV10": -0.03, "rev-vdW-DF2": 0.03, "optB88-vdW": -0.07, "HSE06-D3(BJ)": -0.01, "ωB97M-V": -0.07}, {"member": "FC₆H₄NH₂ [4-fluoroaniline]", "note": "FC₆H₄NH₂ → C₆H₅NF* + H*, up to 3.4 per nm². Each opens a bond of the face's. Its own record lists a doubt.", "r²SCAN+rVV10": -0.51, "rev-vdW-DF2": -0.47, "optB88-vdW": -0.68, "HSE06-D3(BJ)": -0.58, "ωB97M-V": -0.56}, {"member": "HCOOH [formic acid]", "note": "HCOOH + OH* → CHO₂* + H₂O, up to 1.4 per nm². Its own record lists a doubt.", "r²SCAN+rVV10": 0.29, "rev-vdW-DF2": 0.33, "optB88-vdW": 0.27, "HSE06-D3(BJ)": 0.32, "ωB97M-V": 0.25}, {"member": "Hacac [acetylacetone (enol)]", "note": "Hacac + OH* → C₅H₇O₂* + H₂O, up to 0.7 per nm². Its own record lists a doubt.", "r²SCAN+rVV10": 0.0, "rev-vdW-DF2": 0.04, "optB88-vdW": -0.14, "HSE06-D3(BJ)": -0.03, "ωB97M-V": -0.12}, {"member": "Hhfac [hexafluoroacetylacetone (enol)]", "note": "Hhfac + OH* → C₅HO₂F₆* + H₂O, up to 0.7 per nm². Its own record lists a doubt.", "r²SCAN+rVV10": 0.1, "rev-vdW-DF2": 0.21, "optB88-vdW": -0.06, "HSE06-D3(BJ)": 0.13, "ωB97M-V": -0.07}, {"member": "IMe [1,3-dimethylimidazol-2-ylidene]", "note": "IMe + H* → C₅H₉N₂*, up to 0.7 per nm². Its own record lists a doubt.", "r²SCAN+rVV10": -1.6, "rev-vdW-DF2": -1.65, "optB88-vdW": -1.96, "HSE06-D3(BJ)": -1.59, "ωB97M-V": -1.65}, {"member": "IiPr [1,3-diisopropylimidazol-2-ylidene]", "note": "IiPr + H* → C₉H₁₇N₂*, up to 0.7 per nm². Its own record lists a doubt.", "r²SCAN+rVV10": -1.56, "rev-vdW-DF2": -1.56, "optB88-vdW": -1.92, "HSE06-D3(BJ)": -1.64, "ωB97M-V": -1.56}, {"member": "MeSO₃H [methanesulfonic acid]", "note": "MeSO₃H + OH* → CH₃SO₃* + H₂O, up to 0.7 per nm². Its own record lists a doubt.", "r²SCAN+rVV10": -0.25, "rev-vdW-DF2": -0.2, "optB88-vdW": -0.32, "HSE06-D3(BJ)": -0.31, "ωB97M-V": -0.31}, {"member": "OctPO₃H₂ [octylphosphonic acid]", "note": "OctPO₃H₂ + OH* → PC₈H₁₈O₃* + H₂O, up to 0.7 per nm². Its own record lists a doubt.", "r²SCAN+rVV10": -0.68, "rev-vdW-DF2": -0.6, "optB88-vdW": -0.91, "HSE06-D3(BJ)": -0.81, "ωB97M-V": -0.79}, {"member": "PhCOOH [benzoic acid]", "note": "PhCOOH + OH* → C₇H₅O₂* + H₂O, up to 0.7 per nm². Its own record lists a doubt.", "r²SCAN+rVV10": -0.11, "rev-vdW-DF2": -0.04, "optB88-vdW": -0.2, "HSE06-D3(BJ)": -0.14, "ωB97M-V": -0.17}, {"member": "PhPO₃H₂ [phenylphosphonic acid]", "note": "PhPO₃H₂ + OH* → PC₆H₆O₃* + H₂O, up to 0.7 per nm². Its own record lists a doubt.", "r²SCAN+rVV10": -0.48, "rev-vdW-DF2": -0.44, "optB88-vdW": -0.62, "HSE06-D3(BJ)": -0.62, "ωB97M-V": -0.56}, {"member": "Si(nBu)(OH)₃ [butyltrihydroxysilane]", "note": "Si(nBu)(OH)₃ → SiC₄H₁₁O₃* + H*, up to 2.8 per nm². Each opens a bond of the face's.", "r²SCAN+rVV10": -1.66, "rev-vdW-DF2": -1.55, "optB88-vdW": -1.84, "HSE06-D3(BJ)": -1.7, "ωB97M-V": -1.65}, {"member": "Si(nPr)(OMe)₃ [trimethoxy(propyl)silane]", "note": "Si(nPr)(OMe)₃ + H* → SiC₅H₁₃O₂* + CH₄O, up to 0.7 per nm². Its own record lists a doubt.", "r²SCAN+rVV10": -0.73, "rev-vdW-DF2": -0.69, "optB88-vdW": -0.93, "HSE06-D3(BJ)": -0.88, "ωB97M-V": -0.81}, {"member": "Si(nPr)Cl₃ [trichloro(propyl)silane]", "note": "Si(nPr)Cl₃ + H* → SiC₃H₇Cl₂* + HCl, up to 0.7 per nm². Its own record lists a doubt.", "r²SCAN+rVV10": -0.67, "rev-vdW-DF2": -0.62, "optB88-vdW": -0.88, "HSE06-D3(BJ)": -0.8, "ωB97M-V": -0.78}, {"member": "SiMe(NMe₂)₃ [tris(dimethylamino)(methyl)silane]", "note": "SiMe(NMe₂)₃ + H* → SiC₅H₁₅N₂* + C₂H₇N, up to 0.7 per nm². Its own record lists a doubt.", "r²SCAN+rVV10": -1.19, "rev-vdW-DF2": -1.09, "optB88-vdW": -1.34, "HSE06-D3(BJ)": -1.29, "ωB97M-V": -1.24}, {"member": "SiMe₂(C₂H₄CF₃)(NMe₂) [(dimethylamino)dimethyl(3,3,3-trifluoropropyl)silane]", "note": "SiMe₂(C₂H₄CF₃)(NMe₂) + H* → SiC₅H₁₀F₃* + C₂H₇N, up to 0.7 per nm². Its own record lists a doubt.", "r²SCAN+rVV10": -1.22, "rev-vdW-DF2": -1.11, "optB88-vdW": -1.39, "HSE06-D3(BJ)": -1.27, "ωB97M-V": -1.26}, {"member": "SiMe₂(NMe₂)₂ [bis(dimethylamino)dimethylsilane]", "note": "SiMe₂(NMe₂)₂ + H* → SiC₄H₁₂N* + C₂H₇N, up to 0.7 per nm². Its own record lists a doubt.", "r²SCAN+rVV10": -1.12, "rev-vdW-DF2": -1.04, "optB88-vdW": -1.25, "HSE06-D3(BJ)": -1.21, "ωB97M-V": -1.17}, {"member": "SiMe₂(nBu)(NMe₂) [butyl(dimethylamino)dimethylsilane]", "note": "SiMe₂(nBu)(NMe₂) + H* → SiC₆H₁₅* + C₂H₇N, up to 0.7 per nm². Its own record lists a doubt.", "r²SCAN+rVV10": -1.28, "rev-vdW-DF2": -1.19, "optB88-vdW": -1.47, "HSE06-D3(BJ)": -1.42, "ωB97M-V": -1.35}, {"member": "SiMe₂(nOct)(NMe₂) [(dimethylamino)dimethyl(octyl)silane]", "note": "SiMe₂(nOct)(NMe₂) + H* → SiC₁₀H₂₃* + C₂H₇N, up to 0.7 per nm². Its own record lists a doubt.", "r²SCAN+rVV10": -1.43, "rev-vdW-DF2": -1.33, "optB88-vdW": -1.74, "HSE06-D3(BJ)": -1.6, "ωB97M-V": -1.56}, {"member": "SiMe₂(tBu)(NMe₂) [(tert-butyl)(dimethylamino)dimethylsilane]", "note": "SiMe₂(tBu)(NMe₂) + H* → SiC₆H₁₅* + C₂H₇N, up to 0.7 per nm². Its own record lists a doubt.", "r²SCAN+rVV10": -1.1, "rev-vdW-DF2": -1.02, "optB88-vdW": -1.21, "HSE06-D3(BJ)": -1.2, "ωB97M-V": -1.14}, {"member": "SiMe₂Cl₂ [dichlorodimethylsilane]", "note": "SiMe₂Cl₂ + H* → SiC₂H₆Cl* + HCl, up to 0.7 per nm². Its own record lists a doubt.", "r²SCAN+rVV10": -0.42, "rev-vdW-DF2": -0.4, "optB88-vdW": -0.53, "HSE06-D3(BJ)": -0.5, "ωB97M-V": -0.48}, {"member": "SiMe₃(NEt₂) [(diethylamino)trimethylsilane]", "note": "SiMe₃(NEt₂) + H* → SiC₃H₉* + C₄H₁₁N, up to 0.7 per nm². Its own record lists a doubt.", "r²SCAN+rVV10": -1.06, "rev-vdW-DF2": -1.0, "optB88-vdW": -1.11, "HSE06-D3(BJ)": -1.13, "ωB97M-V": -1.06}, {"member": "SiMe₃(NHSiMe₃) [hexamethyldisilazane]", "note": "SiMe₃(NHSiMe₃) + H* → SiC₃H₉* + SiC₃H₁₁N, up to 0.7 per nm². Its own record lists a doubt.", "r²SCAN+rVV10": -0.82, "rev-vdW-DF2": -0.8, "optB88-vdW": -0.92, "HSE06-D3(BJ)": -0.89, "ωB97M-V": -0.84}, {"member": "SiMe₃(NMe₂) [(dimethylamino)trimethylsilane]", "note": "SiMe₃(NMe₂) + H* → SiC₃H₉* + C₂H₇N, up to 0.7 per nm². Its own record lists a doubt.", "r²SCAN+rVV10": -1.0, "rev-vdW-DF2": -0.94, "optB88-vdW": -1.09, "HSE06-D3(BJ)": -1.1, "ωB97M-V": -1.03}, {"member": "SiMe₃(OMe) [methoxytrimethylsilane]", "note": "SiMe₃(OMe) + H* → SiC₃H₉* + CH₄O, up to 0.7 per nm². Its own record lists a doubt.", "r²SCAN+rVV10": -0.44, "rev-vdW-DF2": -0.43, "optB88-vdW": -0.56, "HSE06-D3(BJ)": -0.59, "ωB97M-V": -0.49}, {"member": "SiMe₃Cl [chlorotrimethylsilane]", "note": "SiMe₃Cl + H* → SiC₃H₉* + HCl, up to 0.7 per nm². Its own record lists a doubt.", "r²SCAN+rVV10": -0.29, "rev-vdW-DF2": -0.29, "optB88-vdW": -0.44, "HSE06-D3(BJ)": -0.38, "ωB97M-V": -0.35}, {"member": "SiPh(OMe)₃ [trimethoxy(phenyl)silane]", "note": "SiPh(OMe)₃ + H* → SiC₈H₁₁O₂* + CH₄O, up to 0.7 per nm². Its own record lists a doubt.", "r²SCAN+rVV10": -0.73, "rev-vdW-DF2": -0.67, "optB88-vdW": -0.93, "HSE06-D3(BJ)": -0.92, "ωB97M-V": -0.82}, {"member": "aniline", "note": "aniline → C₆H₆N* + H*, up to 4.1 per nm². Each opens a bond of the face's. Its own record lists a doubt.", "r²SCAN+rVV10": -0.45, "rev-vdW-DF2": -0.41, "optB88-vdW": -0.61, "HSE06-D3(BJ)": -0.52, "ωB97M-V": -0.52}, {"member": "benzotriazole", "note": "benzotriazole + OH* → C₆H₄N₃* + H₂O, up to 0.7 per nm². Its own record lists a doubt.", "r²SCAN+rVV10": 0.33, "rev-vdW-DF2": 0.31, "optB88-vdW": 0.18, "HSE06-D3(BJ)": 0.25, "ωB97M-V": 0.31}, {"member": "iPrOH [isopropanol]", "note": "iPrOH + OH* → C₃H₇O* + H₂O, up to 0.7 per nm². Its own record lists a doubt.", "r²SCAN+rVV10": -0.27, "rev-vdW-DF2": -0.27, "optB88-vdW": -0.39, "HSE06-D3(BJ)": -0.32, "ωB97M-V": -0.33}, {"member": "nPrCOOH [butanoic acid]", "note": "nPrCOOH + OH* → C₄H₇O₂* + H₂O, up to 0.7 per nm². Its own record lists a doubt.", "r²SCAN+rVV10": -0.14, "rev-vdW-DF2": -0.1, "optB88-vdW": -0.27, "HSE06-D3(BJ)": -0.17, "ωB97M-V": -0.21}, {"member": "phenol", "note": "phenol → C₆H₅O* + H*, up to 3.4 per nm². Each opens a bond of the face's. Its own record lists a doubt.", "r²SCAN+rVV10": -0.84, "rev-vdW-DF2": -0.77, "optB88-vdW": -0.98, "HSE06-D3(BJ)": -0.86, "ωB97M-V": -0.89}, {"member": "tBuCOOH [pivalic acid]", "note": "tBuCOOH + OH* → C₅H₉O₂* + H₂O, up to 0.7 per nm². Its own record lists a doubt.", "r²SCAN+rVV10": -0.14, "rev-vdW-DF2": -0.08, "optB88-vdW": -0.24, "HSE06-D3(BJ)": -0.17, "ωB97M-V": -0.21}, {"member": "triazole [1,2,4-triazole]", "note": "triazole + OH* → C₂H₂N₃* + H₂O, up to 0.7 per nm². Its own record lists a doubt.", "r²SCAN+rVV10": 0.35, "rev-vdW-DF2": 0.34, "optB88-vdW": 0.26, "HSE06-D3(BJ)": 0.29, "ωB97M-V": 0.29}]}]}